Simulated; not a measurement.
{"formula": "LaZnAsO", "space_group": "P4/nmm", "property": "core-level shift in X-ray photoemission", "of": {"line": "Zn 2p", "reference": "zinc, in space group 194"}, "method": {"name": "r²SCAN without spin–orbit coupling, with a core electron taken out of one atom in a supercell of 64 atoms, and the valence electrons relaxed (ΔSCF). Our own script subtracts the reference crystal's result", "program": "VASP 6.6.1, with our DFT code and pydefect 0.10.1 for a charged supercell's images", "known_error": "In our tests on 16 lines of oxides with a gap, 11 shifts were 0.4 to 1.5 eV above the measured ones, by 1.1 on average, and the others, which were Ti's and those of the narrow-gap Bi₂O₂Se, were up to 0.8 below them."}, "notes": ["The hole leaves the supercell charged. The screening part includes a correction of +0.22 eV for its periodic images, with the electrons' permittivity of 7.3 to 9.6 that our DFT code gives in r²SCAN.", "Counted from the valence band's top, as the known error's measurements of such crystals are too, a shift tells as much of that top as of the atom's charge. Counted from the Fermi level, as most spectra are, the line would lie higher by up to that top's real distance from the conduction band. The top is r²SCAN's, whose error differs between kinds of state, so a small shift between two crystals with unlike tops may be the functional's.", "A positive shift is a higher binding energy than the reference's. The initial-state part is from the level's depth in the ground state, and the screening part is positive where the hole is screened less well than in the reference. Satellites, vibrations and surfaces are left out.", "The level's depth is from the crystal's own cell, and the screening part from two runs of the supercell with the same settings, with the hole and without. There the hole's atom is a species of its own, and the others may have softer PAW files.", "The reference was calculated at its measured structure."], "values": {"binding_energy_from_the_valence_band_top_eV": 1021.86, "binding_energy_shift_eV": 0.06, "initial_state_part_eV": -0.62, "screening_part_eV": 0.68, "counted_from": "the valence band's top", "reference_counted_from": "the Fermi level"}, "structure": {"origin_choice": 2, "cell": {"a": 4.09, "c": 9.109}, "sites": [["La", "2c", 0.25, 0.25, 0.3662], ["Zn", "2a", 0.75, 0.25, 0], ["As", "2c", 0.25, 0.25, 0.8314], ["O", "2b", 0.75, 0.25, 0.5]], "relaxed_in": "r²SCAN", "starting_structure": "a calculated one from the Materials Project"}, "ground_state": {"method": "r²SCAN", "program": "our DFT code", "energy_above_hull_meV_per_atom": 0, "magnetic_order": "none"}, "notes_on_the_results": {"notes": ["The remaining notes are on the crystal's structure and ground state.", "At its size, the gap in r²SCAN is typically 20 to 40% too narrow, by our tests, and can be under half the real one."]}, "run_times": {"this_property": ["Our DFT code, r²SCAN DFPT permittivity and Born charges with their ground state (8 atoms, 216 k-points, further k-points of its own for the field's response): 21 s on 16 vCPUs (AMD EPYC).", "pydefect, image-charge correction: 1 s on 4 vCPUs (Intel Xeon).", "Its runs, timed or not, include those on its reference."]}}